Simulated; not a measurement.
{"formula": "Pb2O3", "space_group": "P2_1/c", "property": "band gap under pressure", "method": {"name": "r²SCAN, from cells of slightly less and more volume with the shape and atoms relaxed, at 0 K", "program": "dft", "known_error": "In our tests of r²SCAN on nine mostly stiff crystals without moments, the gap's dE/d ln V was on average 1.0 eV from the measured one and its dE/dP 7 meV per GPa, though a soft crystal's error per GPa can be many times that."}, "notes": ["The slopes leave out spin–orbit coupling, which can change them.", "The remaining notes are on the crystal's structure and ground state.", "The gap in r²SCAN is typically 20 to 30% too narrow, by our tests."], "caution": "Some of these results are doubtful; see the notes after them.", "values": {"gap_slope_with_pressure_meV_per_GPa": 19.3, "gap_slope_with_log_volume_eV": -1.49, "least_direct_gap_slope_with_log_volume_eV": -0.56, "hydrostatic_bulk_modulus_GPa": 77.5}, "structure": {"cell": {"a": 7.603, "b": 5.672, "c": 7.878, "beta": 113.01}, "sites": [["Pb", "4e", 0.0872, 0.2457, 0.1165], ["Pb", "4e", 0.3876, 0.7421, 0.8498], ["O", "4e", 0.063, 0.0695, 0.3584], ["O", "4e", 0.1906, 0.5899, 0.5511], ["O", "4e", 0.3677, 0.1271, 0.762]], "relaxed_in": "r²SCAN", "starting_structure": "a calculated one from the Materials Project"}, "ground_state": {"method": "r²SCAN", "program": "dft", "energy_above_hull_meV_per_atom": 9, "band_gap_eV": 1.41, "band_gap_with_spin_orbit_eV": 1.39, "magnetic_order": "none"}, "notes_on_the_results": {"notes": ["With 2% less and more volume (steps of 0.02 in ln V), and the shape and atoms relaxed, the pressure changes by +1.65 and −1.45 GPa, which is a bulk modulus of 77.5 GPa. Each 1% of volume changes a by 0.32%, b by 0.25% and c by 0.39%, and the angles too.", "The r²SCAN gap changes by +27 meV when squeezed and by −33 meV when stretched, so dE/d ln V is −1.49 eV and dE/dP is 19.3 meV per GPa.", "The least direct gap changes by +9 meV when squeezed and by −13 meV when stretched, so its dE/d ln V is −0.56 eV and its dE/dP is 7.2 meV per GPa.", "A slope of under 1 eV in the volume is within the method's error, so even its sign is unsure.", "The remaining notes are on the crystal's structure and ground state.", "Learned potentials relaxed some other structures of this formula and put them higher, and DFT didn't calculate them, so one may still be lower."]}, "run_times": {"this_property": ["r²SCAN relaxation in a fixed cell, 7 runs (20 atoms, 120 k-points): from 30 s (3 steps) to 2.1 min (6 steps) on 16 vCPUs, summing to 7.8 min.", "r²SCAN single point with band energies, 3 runs (20 atoms, 36 k-points, bands at 52 k-points): 14 to 16 s each on 16 vCPUs (AMD EPYC), summing to 46 s.", "Together these used 2.3 vCPU-hours."]}}